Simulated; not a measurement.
{"formula": "NaNdTiO4", "space_group": "P4/nmm", "property": "point defect", "of": {"defect": "Na on Nd's site"}, "method": {"name": "r²SCAN supercell at one k-point, searched from several starting structures in PBEsol, corrected for its size, and set against HSE06's band edges", "program": "VASP 6.6.1, with our DFT code for the band edges and the permittivity, and pydefect 0.10.1 for the correction", "known_error": "This sort of defect wasn't checked systematically, but donors' levels deeper than 0.1 eV were 0.4 eV from measured ones on average, and anion vacancies' 0.6 eV, and localised holes were up to 0.8 eV too deep; formation energies were 0.5 eV off for Schottky and Frenkel pairs, nearly all in halides, and a like calculation of neutral oxygen vacancies was 0.8 eV off."}, "notes": ["Charges from +2 to −2 were calculated, in a supercell of 112 atoms whose images lie 10.5 Å apart. There, at one mean-value k-point, away from Γ, VASP relaxed 19 defect structures with PBEsol, and then, with r²SCAN, the best at each charge that the defect held. A relaxation stops, often at its first step in the second functional, once it is predicted to gain under 4 meV more in the first or 8 meV in the second, and that gain is counted. One that runs out of steps may have up to 50 meV left. The size correction (after Kumagai and Oba) uses a static permittivity of 11 to 29 by axis.", "Aligned by the mean electrostatic potential, HSE06's valence-band top lies 0.73 eV below r²SCAN's, and its conduction-band bottom 0.53 eV above r²SCAN's, whose gap is 3.03 eV with the supercell's settings. The 4f electrons of Nd are held in the core, so any band edge, level or trapping that they would bring is left out. Unless it is said below, a deep level stays put while those edges move, so its depth changes by that edge's shift.", "This Na has no valence electron left to give once the defect's charge is −2, so at 0 the further holes are on the host's atoms. Only the nearest neighbours are listed, so longer bonds may be left out. In such a compound of Ti, HSE06's gap may be too wide as well as too narrow, and the levels' depths err with it. The edges' error also passes into the formation energies of charged states, and of those with a shallow or localised carrier.", "The remaining notes are on the crystal's structure and ground state.", "Nd is calculated as trivalent, with its 4f electrons held in the core, so their moment and levels are left out. Its PAW file is pslibrary's, regenerated with an added f projector that was set by agreement with VASP.", "The gap in r²SCAN is usually too narrow, but the 4f levels that are left out, above all Pr's and Tb's, can really lie inside a wide gap, and make the real one narrower still."], "caution": "Some of these results are doubtful; see the notes after them.", "structure": {"origin_choice": 2, "cell": {"a": 3.722, "c": 13.024}, "sites": [["Na", "2c", 0.25, 0.25, 0.0825], ["Nd", "2c", 0.25, 0.25, 0.3912], ["Ti", "2c", 0.25, 0.25, 0.773], ["O", "2c", 0.25, 0.25, 0.5704], ["O", "2c", 0.25, 0.25, 0.9071], ["O", "4f", 0.75, 0.25, 0.2645]], "relaxed_in": "r²SCAN", "starting_structure": "a calculated one from the Materials Project"}, "values": {"host_band_gap_eV": 4.28, "stable_charges": [0, -1, -2], "transition_levels": [{"charges": "0/-1", "above_valence_band_eV": null, "below_conduction_band_eV": null}, {"charges": "-1/-2", "above_valence_band_eV": 1.3, "below_conduction_band_eV": 2.98, "kind": "hole localised at the defect"}], "formation_energy_with_fermi_level_at_valence_band_top_eV": {"0": 3.8, "-1": 4.05, "-2": 5.35}, "formation_energy_with_fermi_level_in_mid_gap_eV": 1.07, "growth_for_these_energies": {"favours_the_defect": "most", "chemical_potentials_from_elements_at_0_K_eV": {"Na": -1.92, "Nd": -7.35}, "in_equilibrium_with": ["O₂ gas at 1000 K and 1 bar", "solid Na₂TiO₃ from Alexandria"]}, "opposite_growth": {"chemical_potentials_from_elements_at_0_K_eV": {"Na": 0.0, "Nd": -1.32}, "in_equilibrium_with": ["elemental Na", "solid Nd₂TiO₅ from the Materials Project", "solid NdTiO₃ from the Materials Project"], "adds_to_formation_energy_eV": 4.11}, "unpaired_electrons_outside_4f_shells": {"0": 0, "-1": 1, "-2": 0}, "capture_of_a_carrier": {"charge_before": -1, "captures": "electron", "zero_phonon_line_eV": 2.98, "relaxation_energy_eV": 1.01, "mean_phonon_energy_meV": 50, "huang_rhys_factor": 20.0, "classical_barrier_to_nonradiative_capture_eV": 0.97, "emission_peak_if_radiative_eV": 1.97, "emission_width_at_300_K_eV": 0.61}}, "ground_state": {"method": "r²SCAN", "program": "our DFT code", "energy_above_hull_meV_per_atom": 0, "magnetic_order_without_4f_moments": "none"}, "notes_on_the_results": {"notes": ["The perfect crystal gains by a distortion that a defect or a carrier set off in another calculation, so it is probably unstable at 0 K, and these numbers are for the undistorted form.", "The level (0/−1) isn't settled, since if the localised hole comes out too deep, it comes out too near the valence band. The crossing (0/−2) doesn't depend on that, and lies 0.78 eV above the valence-band top. At the level (−1/−2) the hole is localised on a single O (one with 1 Na, 4 Nd and 1 Ti neighbours). Its energy is taken from the orbital that it empties, in the distorted cell with that orbital filled, since r²SCAN would spread it out, and moves with the valence-band top from r²SCAN to HSE06.", "At a charge of −2, it has 9 O at 2.48 to 2.97 Å, where Nd had 9 O at 2.33 to 2.68 Å. At a charge of 0, it has 6 O at 2.34 to 2.84 Å, where Nd had 9 O at 2.33 to 2.68 Å (of which 3 O are now 2.99 Å away), and 2 O atoms have moved 0.6 to 0.8 Å off their sites, and two O have formed a bond of 1.52 Å. At a charge of −1 the defect has the localised hole. 79% of its orbital is on one O. The O's 4 bonds to Nd, of 2.47 to 2.78 Å, lengthen by between 0.05 and 0.19 Å, its bond to Na, of 2.50 Å, shortens by 0.06 Å, and its bond to Ti, of 2.51 Å, lengthens by 0.25 Å. The O moves 0.19 Å relative to those neighbours.", "At a charge of −1 the defect can capture an electron from the conduction-band bottom, which frees 2.98 eV. The atoms then move, by 3.5 amu^½ Å in mass-weighted distance, and give 1.01 eV to phonons, so the emission peaks at 1.97 eV. Of that relaxation, 0.33 eV is the correction for the cell's size, mostly for the ions' polarisation beyond it. The motion and its forces are only those within the cell. By the forces that set off that motion, the phonons' mean energy is 50 meV, and so the Huang–Rhys factor is 20. That makes the band 0.53 eV wide at half its height in the cold, and 0.61 eV at 300 K. The two states' parabolas cross 0.97 eV up, which is the classical barrier to capture without light. Any error in HSE06's gap passes into these energies. Stiff modes rule the phonons' mean energy, so the Huang–Rhys factor is a lower bound. In our tests in GaN, this method's emission peaks were 0.15 to 0.9 eV too low.", "These further numbers aren't settled. A state at a charge of +1 isn't counted, since this method can't put a further, loosely held hole on the same footing as the trapped first one. If it is counted, then by r²SCAN's own states, at +2, +1, 0, −1 and −2, without the trapped one, (+1/0) lies 0.15 eV above the valence-band top. A carrier in a wide orbital is counted from its band edge there, and moves with it from r²SCAN to HSE06. The energy of so spread a hole depends on the cell. At its one k-point, the perfect crystal's highest filled level lies 0.03 eV below the valence-band top.", "By this method a hole also traps itself in the perfect crystal, by 0.51 eV, so no more than the rest of its depth binds it to the defect.", "These numbers aren't settled, and are only for information. Counted from the valence-band top, the runs put the level (0/−1) at 0.25 eV.", "O₂ is taken as no richer than at 1000 K and 1 bar, and all else is at 0 K. With the Fermi level less than 1.61 eV below the conduction-band bottom its energy is below zero, so it would form until it had pushed the Fermi level back."]}, "run_times": {"this_property": ["Our DFT code, r²SCAN single point (14 atoms, 50 k-points): 7 s on 4 vCPUs (AMD EPYC).", "Our DFT code, HSE06 single point with band energies (14 atoms, 36 k-points, bands at 1 k-point): 48 s on 16 vCPUs (AMD EPYC).", "Our DFT code, r²SCAN single point with band energies (14 atoms, 128 k-points, bands at 4 k-points): 8 s on 4 vCPUs (AMD EPYC).", "Our DFT code, r²SCAN DFPT Γ-point phonons, permittivity and Born charges with their ground state (14 atoms, 50 k-points, 144-point k-mesh for the field's response in a reduced basis, 288-point k-mesh for the sum of the electric susceptibility): 3.0 min on 16 vCPUs (AMD EPYC).", "pydefect, finite-size charge corrections, 32 runs: 2 to 11 s each on 4 vCPUs, summing to 2.7 min.", "Its runs, timed or not, include those on the perfect crystal, and any on an element, but not those behind its hull of competing phases."]}}